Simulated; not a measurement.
{"formula": "YPdBi", "space_group": "F-43m", "property": "lattice thermal conductivity", "of": {"temperature_K": 300}, "method": {"name": "the phonons' Boltzmann equation with three-phonon, four-phonon and isotope scattering, and wave-like tunnelling between branches, on forces from r²SCAN", "program": "The DFT code, phono3py 4.13 and FourPhonon 1.3, with our own scripts for the force constants", "known_error": "In our test of r²SCAN near 300 K on 44 crystals that are bonded in three dimensions, it lay typically 13% above single crystals' measured values and 50% above polycrystals', and one in ten was off by a factor of 2."}, "notes": ["The crystal is taken as perfectly ordered, and any mixing of its elements on one kind of site, as in a solid solution, would usually lower the conductivity, and greatly if their masses differ widely.", "The conductivity is a mean over directions, for the perfect lattice as it is at 0 K, whether or not that survives to this temperature.", "The force constants were fitted to the forces in 78 randomly displaced supercells, without the long-range forces of Born charges, for which the crystal's gap in r²SCAN is too narrow.", "The strongest bonds set the cubic forces' share, which says little of a loosely held atom.", "The carriers' medians are weighted by the heat that each mode carries, and that of the free path needn't be the product of the other two. These medians follow whichever modes still carry the heat, so more scattering can raise them.", "Branches are counted from the lowest at each wavevector.", "The phonons' mesh has 4,913 wavevectors, and a listed mode's share of the heat is that of all its equivalent wavevectors together. The modes nearest Γ also stand for the longer waves that the mesh misses, so their shares, and those of the lowest frequencies, depend on the mesh.", "Tunnelling between branches is in the conductivity, and is left out of the shares of the heat and of the medians.", "The grains' walls are taken to scatter every phonon.", "Wavevectors q are in the reciprocal axes of the conventional cell.", "The vibrations are calculated without spin–orbit coupling, which can shift them with such heavy atoms.", "The remaining notes are on the crystal's structure and ground state.", "The ground state's two gaps alone don't show whether spin–orbit coupling has inverted the bands.", "Without spin–orbit coupling, the gap in r²SCAN of a compound of Pb, Bi or Po can be far wider than the real one, as it is in PbTe and Bi₂Te₃.", "With spin–orbit coupling a gap in r²SCAN is usually too narrow, unless the bands are inverted, so it needn't be nearer the real one than the gap without."], "values": {"conductivity_W_per_m_K": 6.1, "isotopically_pure_conductivity_W_per_m_K": 6.1, "conductivity_in_100_nm_grains_W_per_m_K": 3.7, "frequency_below_which_heat_is_carried_in_100_nm_grains_cm-1": {"50%": 61, "90%": 110}, "percent_of_heat_by_the_lowest_three_branches_in_100_nm_grains": 87, "lattice_thermal_diffusivity_mm2_per_s": 3.7, "isochoric_heat_capacity_MJ_per_m3_K": 1.62, "heat_carriers": {"median_free_path_nm": 48, "median_speed_km_per_s": 2.0, "median_lifetime_ps": 17, "percent_of_heat_capacity_that_carries_half_the_heat": 1.8}, "frequency_below_which_heat_is_carried_cm-1": {"50%": 49, "90%": 87}, "percent_of_heat_by_frequency_cm-1": {"0 to 20": 14, "20 to 40": 29, "40 to 60": 20, "60 to 80": 24, "80 to 100": 4, "100 to 120": 4, "over 120": 4}, "percent_of_heat_by_branch": {"1": 30, "2": 29, "3": 33, "4": 2, "5": 2, "6": 3, "7 to 9": 1}, "modes_that_carry_the_most_heat": [{"branch": 3, "at": "q = (2/17, 0, 0)", "equivalent_wavevectors": 6, "frequency_cm-1": 23, "speed_km_per_s": 3.9, "lifetime_ps": 140, "percent_of_heat": 4.1}, {"branch": 3, "at": "q = (1/17, 1/17, 1/17)", "equivalent_wavevectors": 8, "frequency_cm-1": 20, "speed_km_per_s": 4.0, "lifetime_ps": 77, "percent_of_heat": 3.3}, {"branch": 1, "at": "q = (1/17, 1/17, 1/17)", "equivalent_wavevectors": 8, "frequency_cm-1": 11, "speed_km_per_s": 2.1, "lifetime_ps": 270, "percent_of_heat": 3.1}, {"branch": 2, "at": "q = (1/17, 1/17, 1/17)", "equivalent_wavevectors": 8, "frequency_cm-1": 11, "speed_km_per_s": 2.1, "lifetime_ps": 270, "percent_of_heat": 3.1}, {"branch": 3, "at": "q = (3/17, 1/17, 1/17)", "equivalent_wavevectors": 24, "frequency_cm-1": 38, "speed_km_per_s": 3.7, "lifetime_ps": 37, "percent_of_heat": 3.0}, {"branch": 3, "at": "q = (2/17, 2/17, 0)", "equivalent_wavevectors": 12, "frequency_cm-1": 33, "speed_km_per_s": 3.8, "lifetime_ps": 63, "percent_of_heat": 2.8}, {"branch": 2, "at": "q = (2/17, 0, 0)", "equivalent_wavevectors": 6, "frequency_cm-1": 13, "speed_km_per_s": 2.1, "lifetime_ps": 300, "percent_of_heat": 2.6}, {"branch": 1, "at": "q = (2/17, 0, 0)", "equivalent_wavevectors": 6, "frequency_cm-1": 13, "speed_km_per_s": 2.1, "lifetime_ps": 300, "percent_of_heat": 2.6}], "heat_capacity_weighted_anharmonic_linewidth_percent_of_frequency": 0.8, "cubic_forces_at_classical_thermal_displacements_percent_of_harmonic": 17, "four_phonon_percent_of_heat_carrying_phonons_scattering": 6, "tunnelling_percent_of_conductivity": 1}, "structure": {"cell": {"a": 6.686}, "sites": [["Y", "4a", 0, 0, 0], ["Pd", "4c", 0.25, 0.25, 0.25], ["Bi", "4b", 0.5, 0.5, 0.5]], "relaxed_in": "r²SCAN", "starting_structure": "a calculated one from the Materials Project"}, "ground_state": {"method": "r²SCAN", "program": "dft", "energy_above_hull_meV_per_atom": 0, "magnetic_order": "none"}, "notes_on_the_results": {"notes": ["The conductivity would be 7% higher without four-phonon scattering, and unchanged in the relaxation-time approximation.", "Our own correction for the longest sound waves, which phono3py's mesh samples poorly, gives 9% of the conductivity.", "By the fitted force constants, the lowest optical mode at Γ is 126 cm⁻¹, with 46% of its kinetic energy on Pd and 45% on Bi; and the lowest mode of the waves that double the cell, at L, is 66 cm⁻¹, moving the atoms mostly across the wavevector, with 49% of its kinetic energy on Bi, 40% on Pd and 11% on Y.", "A separate calculation of its harmonic spectrum, by frozen waves, found no imaginary mode at its own wavevectors."]}, "run_times": {"this_property": ["Drawing of randomly displaced supercells: 1 s on 4 vCPUs (AMD EPYC).", "r²SCAN single point, 76 runs: from 16 s (21 atoms, 36 k-points) to 1.9 min (30 atoms, 80 k-points) on 16 vCPUs, summing to 37 min.", "r²SCAN single point, 6 runs (18 atoms, 36 k-points): 41 to 43 s each on 4 vCPUs (AMD EPYC), summing to 4.2 min.", "phono3py and FourPhonon, phonon Boltzmann transport with three-phonon scattering and randomly sampled four-phonon processes, after a fit of force constants to given forces (3 atoms, 4,913 three-phonon q-points): 97 s on 16 vCPUs (AMD EPYC).", "Together these used 11 vCPU-hours."]}}